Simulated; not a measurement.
{"material": "amorphous Hf₄₀Zr₃₆Al₂₄ oxynitride with 8% N", "family": "amorphous high-κ oxides", "design": {"base": "Hf", "second": "Al", "second_percent": 24, "third": "Zr", "third_percent": 36, "fourth": null, "fourth_percent": 0, "nitrogen": 8}, "nominal_atomic_percent": {"Al": 8.55, "Hf": 14.25, "N": 5.15, "O": 59.23, "Zr": 12.82}, "method": "One cell of this glass, which learned potentials quenched from the melt and DFT then relaxed. One cell's values scatter about the glass's. Springs kept the hot anions from pairing. So fast a quench leaves more disorder than a real glass has, and the composition may really crystallise or unmix. VASP then calculated the cells in r²SCAN+rVV10 at one k-point, without spin. A cell counts as relaxed if no force is over 0.15 eV/Å. A learned potential proposes how the ions follow a strain or a field, and directions in which it slides are pinned. That can leave one cell's modulus a fifth too high. The moduli are Voigt's averages, an upper bound. Neighbours are counted within 1.32 times the cation's usual distance to its three nearest anions, and their means are over the cations. The mean bond length averages each kind of bond's median. The formation energy is from the elements' crystals and molecules, whose runs had their own cutoff and k-meshes, with no correction. The electrons' responses are plain r²SCAN's. The spectrum is of independent electrons on a finer mesh, with the empty bands raised by HSE06's shift. Tauc's line is fitted where α is 30,000 to 200,000 per cm, and no gap is given where it ends well below the cells' lowest transitions. The index is at 633 nm, from ε∞ in a finite field, with that spectrum's dispersion.", "check_against_measurements": {"summary": "Against measurements on dense films and bulk glasses of oxides and oxynitrides, this method's mean error, and its root-mean-square error in a change, were: density 1% low and 5% (45 cases); Young's modulus 18% low and 21% (29 cases); index 1% high and 3% (34 cases); dielectric constant κ 3% low and 37% (76 cases); Tauc gap 13% low and 23% (31 cases, and 1 with no value). Over amorphous materials of all sorts, they were 1% high and 2% for 50 bond lengths, and 1% high and 13% for 53 coordination numbers. No formation energy or thermal conductivity was compared.", "properties": {"density": {"bar": "met", "least_change_taken_as_resolved": "12%"}, "Young's modulus": {"bar": "missed, with an error in a change of 21% (23% among films), against a bar of 11% and 64% for predicting no change", "least_change_taken_as_resolved": "26%"}, "refractive index": {"bar": "missed, with an error in a change of 4.1% among films, against a bar of 3.5% and 19% for predicting no change", "least_change_taken_as_resolved": "7%"}, "dielectric constant κ": {"bar": "missed, with an error in a change of 37% (45% among films), against a bar of 15% and 90% for predicting no change", "least_change_taken_as_resolved": "57%"}, "Tauc gap": {"bar": "missed, with an error in a change of 23%, against a bar of 9% and 39% for predicting no change", "least_change_taken_as_resolved": "26%"}, "mean bond length": {"bar": "missed, with an error in a change of 2.7% among films, against a bar of 2% and 22% for predicting no change", "least_change_taken_as_resolved": "4%"}, "mean coordination number": {"bar": "missed, with an error in a change of 13% (15% among films), against a bar of 10% and 69% for predicting no change", "least_change_taken_as_resolved": "17%"}}}, "known_limit": "In the comparison with measurements, five of nine films with much La or Zr had a calculated κ of 1.6 to 1.8 times the measured one, though two of LaLuO₃ had a third too little. So a rise in κ that comes from adding either may not be real.", "atoms_in_the_cell": {"Al": 9, "Hf": 15, "N": 5, "O": 62, "Zr": 13}, "density_g_per_cm3": 6.859, "youngs_modulus_gpa": 157.706, "mean_coordination": 6.027, "mean_bond_length_angstrom": 2.071, "formation_energy_ev_per_atom": -3.437, "bulk_modulus_gpa": 138.232, "shear_modulus_gpa": 60.2, "failures": [], "structure_from_the_learned_potential": {"cubic_cell_side_angstrom": 10.801, "positions_angstrom": {"Al": [[3.176, 4.287, 0.552], [0.882, 8.793, 8.286], [1.543, 5.995, 2.631], [3.81, 8.237, 2.762], [8.505, 9.736, 0.966], [1.732, 1.246, 0.28], [5.624, 10.441, 4.832], [2.907, 7.035, 6.488], [7.22, 10.467, 9.326]], "Hf": [[10.033, 4.163, 8.4], [3.536, 7.583, 9.906], [4.77, 5.852, 4.375], [7.94, 1.612, 6.088], [8.519, 7.425, 8.768], [2.726, 0.071, 3.502], [5.113, 5.354, 8.518], [8.493, 4.317, 3.421], [4.5, 10.589, 10.774], [2.407, 2.814, 8.59], [10.151, 0.755, 8.968], [1.13, 9.13, 1.037], [1.11, 4.727, 5.928], [7.696, 5.165, 6.288], [6.808, 4.186, 0.818]], "N": [[9.938, 5.122, 6.551], [0.499, 5.146, 3.926], [4.063, 8.506, 0.867], [8.99, 4.316, 1.316], [6.858, 5.609, 4.374]], "O": [[2.582, 10.774, 1.17], [2.087, 8.982, 2.849], [0.552, 0.061, 10.421], [10.169, 9.516, 1.728], [10.106, 8.199, 8.023], [5.764, 0.738, 9.337], [5.053, 1.014, 1.392], [8.113, 3.374, 5.211], [9.543, 8.813, 4.328], [4.444, 9.739, 3.609], [0.644, 0.577, 3.776], [9.45, 5.72, 9.621], [7.232, 9.025, 8.283], [2.928, 1.761, 6.921], [1.563, 8.348, 9.908], [2.819, 2.042, 2.868], [8.442, 7.051, 5.805], [2.458, 2.85, 10.589], [6.377, 4.385, 9.668], [1.324, 2.859, 5.131], [4.735, 1.299, 4.559], [2.343, 8.574, 7.342], [5.654, 4.638, 6.613], [1.959, 4.509, 1.783], [6.883, 6.473, 7.773], [0.521, 2.028, 1.337], [8.506, 0.523, 1.958], [3.125, 5.159, 6.048], [7.22, 6.116, 1.203], [0.798, 10.531, 7.771], [8.78, 10.597, 10.197], [10.03, 2.549, 9.88], [9.103, 6.395, 3.171], [6.514, 8.843, 5.314], [8.133, 0.917, 8.107], [1.332, 4.447, 8.126], [4.372, 7.443, 5.564], [4.464, 3.867, 4.217], [3.407, 5.501, 10.082], [7.472, 2.428, 10.736], [9.694, 0.67, 5.672], [4.32, 3.397, 8.347], [7.612, 8.758, 2.238], [6.892, 3.233, 2.651], [8.553, 7.974, 10.717], [1.238, 6.877, 5.881], [4.061, 6.95, 7.917], [5.566, 6.972, 9.972], [8.147, 3.534, 7.804], [4.759, 3.955, 1.268], [0.589, 6.994, 1.456], [2.962, 0.747, 9.41], [2.383, 10.591, 5.495], [0.295, 2.201, 7.679], [4.332, 9.285, 8.932], [7.309, 0.417, 4.631], [4.914, 10.208, 6.545], [9.715, 2.63, 3.205], [3.134, 6.574, 3.162], [5.473, 7.359, 2.945], [6.483, 9.722, 0.085], [6.064, 1.986, 6.815]], "Zr": [[0.851, 1.041, 5.937], [9.378, 6.301, 1.015], [5.643, 8.371, 7.14], [4.485, 2.95, 6.044], [6.614, 2.506, 8.838], [6.154, 7.857, 0.917], [4.945, 2.401, 2.768], [7.429, 7.647, 3.959], [0.975, 3.065, 3.061], [9.47, 10.686, 3.652], [3.196, 10.477, 7.574], [10.243, 6.957, 4.954], [9.28, 2.228, 1.064]]}}, "structure_relaxed_by_dft": {"cubic_cell_side_angstrom": 10.776, "positions_angstrom": {"Al": [[3.156, 4.277, 0.548], [0.88, 8.776, 8.278], [1.528, 5.974, 2.627], [3.794, 8.211, 2.762], [8.478, 9.712, 0.966], [1.722, 1.238, 0.276], [5.612, 10.417, 4.82], [2.912, 7.019, 6.472], [7.201, 10.45, 9.306]], "Hf": [[10.017, 4.147, 8.391], [3.52, 7.566, 9.868], [4.76, 5.837, 4.363], [7.936, 1.624, 6.079], [8.498, 7.395, 8.734], [2.741, 0.079, 3.491], [5.08, 5.332, 8.506], [8.478, 4.314, 3.404], [4.472, 10.556, 10.755], [2.388, 2.793, 8.575], [10.121, 0.744, 8.934], [1.124, 9.112, 1.039], [1.11, 4.733, 5.911], [7.669, 5.151, 6.277], [6.795, 4.187, 0.793]], "N": [[9.901, 5.139, 6.551], [0.481, 5.129, 3.918], [4.036, 8.496, 0.857], [8.976, 4.305, 1.305], [6.847, 5.6, 4.361]], "O": [[2.573, 10.753, 1.176], [2.087, 8.968, 2.852], [0.545, 0.047, 10.391], [10.14, 9.505, 1.747], [10.085, 8.182, 7.995], [5.739, 0.737, 9.309], [5.056, 0.991, 1.401], [8.104, 3.376, 5.186], [9.514, 8.809, 4.338], [4.446, 9.698, 3.602], [0.671, 0.607, 3.77], [9.421, 5.71, 9.603], [7.227, 9.002, 8.276], [2.918, 1.742, 6.908], [1.549, 8.323, 9.896], [2.824, 2.049, 2.834], [8.398, 7.049, 5.818], [2.452, 2.835, 10.569], [6.394, 4.381, 9.616], [1.335, 2.865, 5.128], [4.686, 1.275, 4.533], [2.346, 8.536, 7.352], [5.634, 4.621, 6.604], [1.934, 4.498, 1.769], [6.856, 6.457, 7.766], [0.509, 2.004, 1.33], [8.457, 0.518, 1.961], [3.127, 5.147, 6.051], [7.207, 6.102, 1.214], [0.805, 10.503, 7.747], [8.759, 10.587, 10.187], [10.014, 2.537, 9.852], [9.092, 6.393, 3.174], [6.508, 8.832, 5.302], [8.105, 0.899, 8.088], [1.316, 4.436, 8.108], [4.361, 7.436, 5.537], [4.459, 3.852, 4.21], [3.385, 5.48, 10.042], [7.448, 2.417, 10.701], [9.676, 0.679, 5.656], [4.305, 3.374, 8.333], [7.598, 8.732, 2.227], [6.878, 3.236, 2.632], [8.538, 7.965, 10.684], [1.249, 6.87, 5.861], [4.074, 6.941, 7.885], [5.54, 6.931, 9.964], [8.15, 3.482, 7.757], [4.746, 3.944, 1.246], [0.596, 6.987, 1.455], [2.942, 0.742, 9.392], [2.385, 10.543, 5.49], [0.3, 2.194, 7.664], [4.341, 9.258, 8.912], [7.279, 0.437, 4.616], [4.916, 10.19, 6.531], [9.675, 2.602, 3.196], [3.119, 6.549, 3.156], [5.455, 7.326, 2.93], [6.466, 9.699, 0.08], [6.048, 1.978, 6.771]], "Zr": [[0.867, 1.037, 5.921], [9.363, 6.304, 1.01], [5.653, 8.349, 7.122], [4.459, 2.936, 6.029], [6.586, 2.498, 8.801], [6.13, 7.837, 0.911], [4.949, 2.399, 2.753], [7.418, 7.632, 3.947], [0.97, 3.035, 3.055], [9.443, 10.676, 3.645], [3.197, 10.447, 7.552], [10.209, 6.954, 4.974], [9.245, 2.212, 1.053]]}}, "run_times": ["melt and quench on the learned potential PET-MAD-S 1.6 (with VASP's single points, to correct its pressure), 6 runs (101 to 104 atoms): 4,802 to 6,524 s each on 4 vCPUs (Intel Xeon).", "r²SCAN+rVV10 relaxation in VASP, 6 runs (101 to 104 atoms): 328 to 725 s each on 16 vCPUs (AMD EPYC, Intel Xeon).", "r²SCAN response to a field in VASP, 4 runs (101 atoms): 1,396 to 2,074 s each on 16 vCPUs (AMD EPYC, Intel Xeon).", "r²SCAN+rVV10 force constants in VASP, 4 runs (101 atoms): 664 to 1,002 s each on 16 vCPUs (AMD EPYC, Intel Xeon).", "r²SCAN+rVV10 elastic constants in VASP, 6 runs (101 to 104 atoms): 1,076 to 1,595 s each on 16 vCPUs (AMD EPYC, Intel Xeon).", "HSE06 levels in VASP, 4 runs (101 atoms): 235 to 324 s each on 16 vCPUs (AMD EPYC).", "r²SCAN optical spectrum in VASP, 4 runs (101 atoms): 491 to 1,123 s each on 16 vCPUs (AMD EPYC, Intel Xeon)."]}